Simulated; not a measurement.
{"formula": "Sr2TmReO6", "space_group": "Fm-3m", "property": "Bader charges", "method": {"name": "r²SCAN, with Bader's analysis of the density", "program": "our DFT code", "known_error": "In our tests on ten compounds of lanthanides with 4f in the core, our DFT code's charge on the lanthanide was 0.03 to 0.08 e higher than VASP's, and no other element's differed by more."}, "notes": ["A Bader charge is not an oxidation state: in a salt it's usually smaller, and in an alloy it also counts how the atoms share the space.", "Our own script averages the atoms' charges, and gives any maximum of the density on a bond between two like atoms of a non-metal or metalloid to those atoms.", "Electrons between the atoms, as in an electride, count as an atom's unless the density has a maximum there.", "The values leave out spin–orbit coupling.", "The remaining notes are on the crystal's structure and ground state.", "Tm is calculated as trivalent, with its 4f electrons held in the core, so their moment and levels are left out. Its PAW file is pslibrary's, regenerated with an added f projector that was set by agreement with VASP.", "Without a U, r²SCAN can turn an insulating oxide or halide with moments into a metal.", "r²SCAN can give a metal moments that are too large, or that the real one lacks, and can choose the wrong order."], "caution": "The crystal's structure or ground state is in some doubt; see the notes after the results.", "values": {"mean_charges_e": {"Sr": 1.64, "Tm": 2.14, "Re": 2.59, "O": -1.34}, "mean_basin_volumes_Å3": {"Sr": 17.3, "Tm": 11.3, "Re": 9.9, "O": 13.7}}, "structure": {"cell": {"a": 8.2}, "sites": [["Sr", "8c", 0.25, 0.25, 0.25], ["Tm", "4a", 0, 0, 0], ["Re", "4b", 0.5, 0.5, 0.5], ["O", "24e", 0.2624, 0, 0]], "relaxed_in": "r²SCAN", "starting_structure": "a calculated one from the Materials Project"}, "ground_state": {"method": "r²SCAN", "program": "our DFT code", "energy_above_hull_meV_per_atom": 35, "magnetic_order_without_4f_moments": "ferromagnetic", "kind_of_order_is_decided_in_this_method": false}, "notes_on_the_results": {"notes": ["The remaining notes are on the crystal's structure and ground state.", "The magnetic order is undecided, since the lowest states are too close to rank with confidence.", "The Re ions lie on a symmetry axis and, by a rough count from the net moment, may have their d level partly filled. Uniform strains that split it led to no clearly lower state, but no run started from a Jahn–Teller distortion that alternates from ion to ion. So r²SCAN could have missed a gap that needs such a distortion, or an order of the orbitals or charges.", "The ground state leaves out spin–orbit coupling, which is strong on Re, and can change or remove the moments, and with them the order and any gap."]}, "run_times": {"this_property": ["Our DFT code, r²SCAN single point with Bader charges (10 atoms, 9×9×9 k-mesh, spin-polarised): 38 s on 4 vCPUs (AMD EPYC)."]}}